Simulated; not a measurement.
{"formula": "Li2ZnGeS4", "space_group": "Pna2_1", "property": "relaxed structure and formation energy", "method": {"name": "r²SCAN", "program": "dft", "known_error": "On compounds other than oxides and halides in our tests, it missed measured formation enthalpies by 0.06 eV per atom and volumes by 1.6% on average. Its competing phases and elements may have used any of our builds. Put on one zero, their energies agreed within 0.13 meV per atom in nine of ten, but about one magnetic run in fifty ended in another state."}, "notes": ["A learned potential took the relaxation's first steps, and DFT finished it. No distortion of lower symmetry was looked for, except any that an order of spins or orbitals brings, so the crystal may be unstable against one.", "The hull is built from a list of measured and predicted phases of these elements, in the same method. Most of those were relaxed by a learned potential and then loosely by DFT, which in a few left the potential's cell as it was.", "A label such as Li1 counts that element's sites, in the structure's order.", "The formation energy is relative to bcc Li, hcp Zn, diamond Ge and orthorhombic S₈.", "The gap in r²SCAN is typically 20 to 30% too narrow, by our tests."], "structure": {"cell": {"a": 13.083, "b": 7.849, "c": 6.243}, "sites": [["Li", "4a", 0.0783, 0.2416, 0], ["Li", "4a", 0.1621, 0.9933, 0.4946], ["Zn", "4a", 0.1621, 0.4862, 0.4945], ["Ge", "4a", 0.0889, 0.7363, 0.9942], ["S", "4a", 0.0718, 0.2461, 0.6077], ["S", "4a", 0.0945, 0.7346, 0.6381], ["S", "4a", 0.1644, 0.5041, 0.1191], ["S", "4a", 0.1666, 0.9719, 0.108]], "relaxed_in": "r²SCAN", "before_relaxation": {"source": "a measured one from the Crystallography Open Database", "space_group": "Pna2_1", "cell": {"a": 13.068, "b": 7.839, "c": 6.216}, "sites": [["Li", "4a", 0.0786, 0.2431, 0], ["Li", "4a", 0.1609, 0.9999, 0.492], ["Zn", "4a", 0.1618, 0.4876, 0.488], ["Ge", "4a", 0.0889, 0.7385, 0.9872], ["S", "4a", 0.0707, 0.2463, 0.6018], ["S", "4a", 0.0941, 0.7382, 0.6324], ["S", "4a", 0.1642, 0.5062, 0.1088], ["S", "4a", 0.1659, 0.973, 0.1017]]}}, "values": {"formation_energy_eV_per_atom": -1.041, "energy_above_hull_meV_per_atom": 0, "cohesive_energy_eV_per_atom": 3.58, "band_gap_eV": 3.18, "gap_is_direct": true, "least_direct_gap_eV": 3.18, "density_g_per_cm3": 2.9, "volume_Å3_per_atom": 20.03, "magnetic_order": "none", "dimensions_of_bonding": 3, "is_polar": true, "nearest_neighbours_Å": {"Ge–S": 2.21, "Zn–S": 2.32, "Li–S": 2.39}, "neighbours": {"Li1": "4 S at 2.43 to 2.50 Å [LiS₄ tetrahedron, angles 105 to 115°]", "Li2": "4 S at 2.39 to 2.42 Å [LiS₄ tetrahedron, angles 105 to 114°]", "Zn": "4 S (1 at 2.32, 1 at 2.33 and 2 at 2.35 Å) [ZnS₄ tetrahedron]", "Ge": "4 S (1 at 2.21, 2 at 2.22 and 1 at 2.23 Å) [GeS₄ tetrahedron]", "S1, S2, S3 and S4": "1 Ge at 2.21 to 2.23 Å, 1 Zn at 2.32 to 2.35 Å and 2 Li at 2.39 to 2.50 Å"}, "shortest_distances_of_other_pairs_Å": {"Li–Li": 3.65, "Zn–Ge": 3.72, "Li–Ge": 3.77, "Li–Zn": 3.8}, "lowest_mixture_of_other_formulas": [{"formula": "Li2GeS3", "space_group": "Cmc2_1", "share_of_atoms": 0.75, "formation_energy_eV_per_atom": -1.029, "structure_is_by_analogy": true}, {"formula": "ZnS", "space_group": "F-43m", "share_of_atoms": 0.25, "formation_energy_eV_per_atom": -0.982, "structure_is_from": "the Materials Project"}], "energy_above_that_mixture_meV_per_atom": -24}, "measured": ["Measured at an unlisted temperature: a = 13.068 Å, b = 7.839 Å and c = 6.216 Å (Zhang et al., Chemistry of Materials, 2020; COD 4003667). The relaxed volume is 0.7% larger. In the measured cell, the relaxed fractional coordinates put every atom within 0.06 Å of its measured place.", "Measured on Li2ZnGeS4 (β, monoclinic, Pc): band gap 3.49 eV.", "Measured on Li2ZnGeS4 (α, orthorhombic): density 2.922 g/cm³ (X-ray density).", "Measured on Li2ZnGeS4 (α, orthorhombic): density 2.922 g/cm³ (calculated from X-ray cell).", "Measured: volume 19.90 Å³/atom (296 K, diffraction)."], "notes_on_the_results": {"notes": ["Through its 4 S, each Li shares corners with 4 Li (Li–S–Li 98 to 108°), 4 Zn and 4 Ge. Through its 4 S, Zn shares corners with 8 Li and 4 Ge. Through its 4 S, Ge shares corners with 8 Li and 4 Zn.", "Another structure of this formula, a measured one (COD 7049174) in space group Pc, is level with the crystal, and has nearly the same volume.", "The relaxed crystal is itself among the listed phases, and the Materials Project or the COD lists a sample in its space group.", "No moments survive from a start with parallel spins.", "The band gap is direct, at Γ."]}, "run_times": {"relaxation_and_ground_state": ["The learned potential PET-MAD, first guess at the structure, which DFT may not use (32 atoms): 16 s on 4 vCPUs (AMD EPYC).", "r²SCAN single point, 2 runs (32 atoms): 16 s (18 k-points, spin-polarised) and 17 s (72 k-points) on 16 vCPUs (AMD EPYC).", "r²SCAN relaxation (32 atoms, 18 k-points, 5 steps): 16 s on 16 vCPUs (AMD EPYC).", "r²SCAN single point with band energies (32 atoms, 18 k-points, bands at 36 k-points): 21 s on 16 vCPUs (AMD EPYC).", "r²SCAN single point with band energies (32 atoms, 18 k-points, bands at 4 k-points): 24 s on 4 vCPUs (AMD EPYC).", "Together these used 21 vCPU-minutes."]}}